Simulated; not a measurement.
{"formula": "MnCrO3", "space_group": "P-1", "property": "altermagnetism and spin splitting", "method": {"name": "r²SCAN+U (U = 1.7 eV on Mn and 1 eV on Cr)", "program": "dft", "known_error": "Its classing of a given order agreed with a second analysis for all 137 antiferromagnets in our tests, so it is as sure as the calculated order and structure."}, "notes": ["These values belong to the calculated collinear order, which may well not be the real one, and another order would have others.", "In the calculated order, spins are opposed in all of the Cr–Mn pairs at 2.74 Å and in all of the Cr–Cr pairs at 2.85 Å. The real crystal's pattern can be another.", "The remaining notes are on the crystal's structure and ground state.", "In our tests on oxides, the gap in r²SCAN with a U missed measured ones by 0.5 eV on average, and was about as often too wide as too narrow.", "r²SCAN+U can choose the wrong magnetic order, or give one to a crystal that really has none.", "With a U, an order of the d orbitals can distort a crystal far more than it really does."], "caution": "The crystal's structure or ground state is in some doubt; see the notes after the results.", "values": {"is_altermagnet": false, "largest_spin_moment_within_a_sphere_μB": 3.31}, "structure": {"cell": {"a": 4.888, "b": 5.025, "c": 5.281, "alpha": 63.41, "beta": 89.2, "gamma": 62.83}, "sites": [["Mn", "2i", 0.1437, 0.2141, 0.4435], ["Cr", "2i", 0.3473, 0.8063, 0.037], ["O", "2i", 0.0512, 0.0017, 0.2532], ["O", "2i", 0.2695, 0.282, 0.7515], ["O", "2i", 0.4193, 0.3362, 0.2302]], "relaxed_in": "r²SCAN+U (U = 1.7 eV on Mn and 1 eV on Cr)", "starting_structure": "a calculated one from the Open Quantum Materials Database"}, "ground_state": {"method": "r²SCAN+U", "program": "dft", "energy_above_hull_meV_per_atom": 41, "magnetic_order": "antiferromagnetic", "kind_of_order_is_decided_in_this_method": false}, "notes_on_the_results": {"notes": ["It isn't an altermagnet, since an inversion takes one spin's atoms to the other's, which makes the two spins' bands the same at every k-point. None of the orders that were searched is one.", "The remaining notes are on the crystal's structure and ground state.", "The crystal's relaxation began in space group R-3 with 10 atoms in the primitive cell, and didn't keep that symmetry.", "The magnetic order is undecided, since the states that were compared may fill their orbitals differently.", "Against the structure on which the magnetic orders were first compared, the lowest one's relaxation strains the crystal by up to 6.0% and shifts atoms by up to 0.13 Å."]}}